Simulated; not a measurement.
{"formula": "Al11O15N", "space_group": "P1", "property": "electric field gradients and quadrupole couplings", "method": {"name": "r²SCAN", "program": "dft", "known_error": "In our tests on 74 crystals, 83 quadrupole couplings of various elements lay typically 10% from the measured ones, and within 25% four times in five, though small ones can be far off."}, "notes": ["The gradients are for atoms at rest. Vzz is the tensor's principal value of largest size. A coupling is the size of eQVzz/h, for the isotope's tabulated quadrupole moment Q (Stone, IAEA, INDC(NDS)-0833, 2021). A site's number counts its element's sites in the structure's order.", "The remaining notes are on the crystal's structure and ground state.", "The gap in r²SCAN is typically 20 to 30% too narrow, by our tests."], "caution": "Some of these results are doubtful; see the notes after them.", "structure": {"cell": {"a": 5.58, "b": 5.642, "c": 7.872, "alpha": 89.85, "beta": 88.84, "gamma": 89.77}, "sites": [["Al", "1a", 0, 0, 0], ["Al", "1a", 0.0009, 0.4875, 0.0002], ["Al", "1a", 0.0145, 0.2455, 0.6168], ["Al", "1a", 0.0311, 0.7396, 0.3555], ["Al", "1a", 0.2668, 0.2421, 0.2382], ["Al", "1a", 0.2721, 0.7498, 0.7372], ["Al", "1a", 0.5007, 0.745, 0.1191], ["Al", "1a", 0.5196, 0.236, 0.8568], ["Al", "1a", 0.5343, 0.002, 0.4844], ["Al", "1a", 0.5328, 0.4884, 0.4743], ["Al", "1a", 0.7596, 0.7499, 0.738], ["O", "1a", 0.0163, 0.9745, 0.7453], ["O", "1a", 0.0171, 0.5157, 0.7461], ["O", "1a", 0.035, 0.4869, 0.2278], ["O", "1a", 0.0365, 0.9951, 0.2283], ["O", "1a", 0.242, 0.7405, 0.978], ["O", "1a", 0.2484, 0.2436, 0.9927], ["O", "1a", 0.2812, 0.2465, 0.4818], ["O", "1a", 0.283, 0.7342, 0.4968], ["O", "1a", 0.497, 0.4889, 0.245], ["O", "1a", 0.4975, 0.9958, 0.2508], ["O", "1a", 0.5161, 0.5079, 0.7297], ["O", "1a", 0.7531, 0.2488, 0.4987], ["O", "1a", 0.7619, 0.7383, 0.4896], ["O", "1a", 0.7754, 0.7425, 0.9853], ["O", "1a", 0.7877, 0.2458, 0.972], ["N", "1a", 0.5149, 0.9737, 0.727]], "relaxed_in": "r²SCAN", "starting_structure": "a calculated one from the Materials Project"}, "values": {"sites": {"Al1": {"Vzz_1e21_V_per_m2": -1.61, "asymmetry": 0.69, "Vzz_axis": "at 35° to its shortest bond (to O)", "isotope": "27Al", "quadrupole_coupling_size_MHz": 5.7, "highest_NQR_line_MHz": 1.59}, "Al2": {"Vzz_1e21_V_per_m2": -1.52, "asymmetry": 0.73, "Vzz_axis": "at 37° to its shortest bond (to O)", "isotope": "27Al", "quadrupole_coupling_size_MHz": 5.37, "highest_NQR_line_MHz": 1.49}, "Al3": {"Vzz_1e21_V_per_m2": -1.58, "asymmetry": 0.14, "Vzz_axis": "at 16° to its shortest bond (to O)", "isotope": "27Al", "quadrupole_coupling_size_MHz": 5.61, "highest_NQR_line_MHz": 1.68}, "Al4": {"Vzz_1e21_V_per_m2": 1.44, "asymmetry": 0.75, "Vzz_axis": "along a", "isotope": "27Al", "quadrupole_coupling_size_MHz": 5.11, "highest_NQR_line_MHz": 1.41}, "Al5": {"Vzz_1e21_V_per_m2": 1.43, "asymmetry": 0.78, "Vzz_axis": "towards a neighbouring O", "isotope": "27Al", "quadrupole_coupling_size_MHz": 5.08, "highest_NQR_line_MHz": 1.39}, "Al6": {"Vzz_1e21_V_per_m2": -2.35, "asymmetry": 0.31, "Vzz_axis": "along its bonds to N and O", "isotope": "27Al", "quadrupole_coupling_size_MHz": 8.33, "highest_NQR_line_MHz": 2.45}, "Al7": {"Vzz_1e21_V_per_m2": 1.66, "asymmetry": 0.89, "Vzz_axis": "along a", "isotope": "27Al", "quadrupole_coupling_size_MHz": 5.88, "highest_NQR_line_MHz": 1.58}, "Al8": {"Vzz_1e21_V_per_m2": -2.92, "asymmetry": 0.61, "Vzz_axis": "towards a neighbouring N", "isotope": "27Al", "quadrupole_coupling_size_MHz": 10.3, "highest_NQR_line_MHz": 2.92}, "Al9": {"Vzz_1e21_V_per_m2": -3.54, "asymmetry": 0.34, "Vzz_axis": "along c (along its bonds to N and O)", "isotope": "27Al", "quadrupole_coupling_size_MHz": 12.6, "highest_NQR_line_MHz": 3.69}, "Al10": {"Vzz_1e21_V_per_m2": -1.46, "asymmetry": 0.77, "Vzz_axis": "at 41° to its shortest bond (to O)", "isotope": "27Al", "quadrupole_coupling_size_MHz": 5.18, "highest_NQR_line_MHz": 1.42}, "Al11": {"Vzz_1e21_V_per_m2": -3.03, "asymmetry": 0.33, "Vzz_axis": "along its bonds to N and O", "isotope": "27Al", "quadrupole_coupling_size_MHz": 10.7, "highest_NQR_line_MHz": 3.16}, "O1": {"Vzz_1e21_V_per_m2": 3.9, "asymmetry": 0.52, "isotope": "17O", "quadrupole_coupling_size_MHz": 2.42, "highest_NQR_line_MHz": 0.692}, "O2": {"Vzz_1e21_V_per_m2": 3.48, "asymmetry": 0.33, "isotope": "17O", "quadrupole_coupling_size_MHz": 2.16, "highest_NQR_line_MHz": 0.634}, "O3": {"Vzz_1e21_V_per_m2": -6.21, "asymmetry": 0.48, "isotope": "17O", "quadrupole_coupling_size_MHz": 3.84, "highest_NQR_line_MHz": 1.11}, "O4": {"Vzz_1e21_V_per_m2": -6.32, "asymmetry": 0.5, "isotope": "17O", "quadrupole_coupling_size_MHz": 3.92, "highest_NQR_line_MHz": 1.12}, "O5": {"Vzz_1e21_V_per_m2": 3.49, "asymmetry": 0.44, "isotope": "17O", "quadrupole_coupling_size_MHz": 2.16, "highest_NQR_line_MHz": 0.626}, "O6": {"Vzz_1e21_V_per_m2": 3.0, "asymmetry": 0.15, "isotope": "17O", "quadrupole_coupling_size_MHz": 1.86, "highest_NQR_line_MHz": 0.555}, "O7": {"Vzz_1e21_V_per_m2": 3.98, "asymmetry": 0.25, "isotope": "17O", "quadrupole_coupling_size_MHz": 2.46, "highest_NQR_line_MHz": 0.73}, "O8": {"Vzz_1e21_V_per_m2": 3.35, "asymmetry": 0.15, "isotope": "17O", "quadrupole_coupling_size_MHz": 2.07, "highest_NQR_line_MHz": 0.62}, "O9": {"Vzz_1e21_V_per_m2": -6.37, "asymmetry": 0.51, "isotope": "17O", "quadrupole_coupling_size_MHz": 3.94, "highest_NQR_line_MHz": 1.13}, "O10": {"Vzz_1e21_V_per_m2": -6.57, "asymmetry": 0.53, "isotope": "17O", "quadrupole_coupling_size_MHz": 4.07, "highest_NQR_line_MHz": 1.16}, "O11": {"Vzz_1e21_V_per_m2": 2.84, "asymmetry": 0.43, "isotope": "17O", "quadrupole_coupling_size_MHz": 1.75, "highest_NQR_line_MHz": 0.509}, "O12": {"Vzz_1e21_V_per_m2": -6.63, "asymmetry": 0.62, "isotope": "17O", "quadrupole_coupling_size_MHz": 4.1, "highest_NQR_line_MHz": 1.16}, "O13": {"Vzz_1e21_V_per_m2": 2.5, "asymmetry": 0.14, "isotope": "17O", "quadrupole_coupling_size_MHz": 1.55, "highest_NQR_line_MHz": 0.463}, "O14": {"Vzz_1e21_V_per_m2": 2.74, "asymmetry": 0.37, "isotope": "17O", "quadrupole_coupling_size_MHz": 1.7, "highest_NQR_line_MHz": 0.496}, "O15": {"Vzz_1e21_V_per_m2": -5.91, "asymmetry": 0.5, "isotope": "17O", "quadrupole_coupling_size_MHz": 3.66, "highest_NQR_line_MHz": 1.05}, "N": {"Vzz_1e21_V_per_m2": 1.37, "asymmetry": 0.73, "isotope": "14N", "quadrupole_coupling_size_MHz": 0.676, "highest_NQR_line_MHz": 0.63}}}, "ground_state": {"method": "r²SCAN", "program": "dft", "energy_above_hull_meV_per_atom": 53, "magnetic_order": "none"}, "notes_on_the_results": {"notes": ["By Löwdin's projections, Al11's p orbital along the axis of Vzz holds 0.46 electrons, and the two across it 0.41 each on average; Al8's p orbital along the axis of Vzz holds 0.43 electrons, and the two across it 0.38 each on average; Al9's p orbital along the axis of Vzz holds 0.46 electrons, and the two across it 0.40 each on average. These counts move charge from anions to cations, so they compare only between sites with like neighbours, and to about 0.03 electron. In our tests an imbalance of under 0.2 electron followed the gradient poorly.", "Where the asymmetry is near 1, Vzz's sign and axis say little."]}, "run_times": {"this_property": ["r²SCAN single point with electric field gradients (27 atoms, 150 k-points): 14 s on 16 vCPUs (AMD EPYC).", "r²SCAN single point (27 atoms, 150 k-points): 13 s on 16 vCPUs (AMD EPYC).", "Together these used 7.2 vCPU-minutes."]}}